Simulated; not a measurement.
{"formula": "Ca2V2O7", "space_group": "C2/m", "property": "band gap", "method": {"name": "HSE06, without phonons or spin–orbit coupling, but for the values that name the coupling", "program": "dft"}, "notes": ["Coordinates of k are in the reciprocal axes of the conventional cell."], "structure": {"cell": {"a": 7.221, "b": 9.262, "c": 4.951, "beta": 102.31}, "sites": [["Ca", "4g", 0, 0.3054, 0], ["V", "4i", 0.225, 0, 0.4105], ["O", "2c", 0, 0, 0.5], ["O", "4i", 0.3864, 0, 0.7123], ["O", "8j", 0.2408, 0.1503, 0.2227]], "relaxed_in": "r²SCAN", "starting_structure": "a calculated one from the Alexandria database"}, "values": {"band_gap_eV": 4.78, "gap_type": "indirect", "valence_top_at": "Γ", "conduction_bottom_at": "zone-boundary point k = (0.5, 0.5, 0)", "least_direct_gap_eV": 4.93, "least_direct_gap_at": "Γ", "band_gap_with_spin_orbit_eV": 4.78}, "measured": ["Measured on Ca2V2O7 (P-1): band gap 2.67 eV (powder, UV-visible absorption edge)."], "ground_state": {"method": "r²SCAN", "program": "dft", "energy_above_hull_meV_per_atom": 0, "band_gap_eV": 3.61, "magnetic_order": "none"}, "notes_on_the_results": {"notes": ["Spin–orbit coupling doesn't change the gap in r²SCAN on this structure, and so is taken not to change HSE06's."], "on_the_method": {"known_error": "In our tests on 35 oxides of early transition metals to which it gave over 4 eV, HSE06's gap was always wider than the measured one, mostly an edge of absorption, by 1.0 eV on average."}}, "run_times": {"this_property": ["HSE06 single point with band energies (11 atoms, 36 k-points, bands at 4 k-points): 14 s on 16 vCPUs (AMD EPYC).", "r²SCAN+SOC single point with band energies (11 atoms, 60 k-points, with a search for the band edges over many further k-points): 10 s on 16 vCPUs (Intel Xeon).", "Together these used 6.4 vCPU-minutes.", "Of these, the runs added for a study of the band edges with spin–orbit coupling (methods run: r²SCAN+SOC) used 2.7 vCPU-minutes.", "A calculation may also rest on runs that weren't added for it."]}}